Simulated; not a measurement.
{"formula": "Tl4IBr3", "space_group": "Cmmm", "property": "orbital make-up of the electronic states", "method": {"name": "r²SCAN+rVV10, with Löwdin's projections of the states", "program": "our DFT code", "known_error": "In our tests on 61 crystals, our DFT code and VASP agreed within 0.05 eV on a centre and 1 point on a share nine times in ten, but another choice of orbitals often changes a share by 10 to 60% of itself, and typically moves a centre by 0.1 eV, or by 0.3 for an early metal's d and 0.7 for a metal's p."}, "notes": ["Our DFT code projects the states on free atoms' orbitals, made orthogonal by Löwdin's method, and our own script averages over energy, so counts and shares are approximate.", "A shell's centre is the mean energy of the middle 80% of its filled states, over all its element's atoms, and its marks are the means around their 10% and 90% points. Its count includes its share of the bonds, so a formally empty shell has one too.", "Energies are from the valence-band top, and states are counted down to −17 eV. A shell may have gaps between its marks, so its centre is a mean and needn't be a level. Weight in a distant band can pull a mark far out, and the centre too.", "The shares of the highest filled and the lowest empty state are means over any states that are degenerate with them. Those within 0.3 eV can differ, since a flatter band nearby can outweigh that state.", "The rest of the states lies in shells that aren't named, such as most elements' outer s, or in no orbital, as between the atoms.", "These states are calculated without spin–orbit coupling, which would split Br 4p, I 5p and Tl 6p.", "The remaining notes are on the crystal's structure and ground state.", "Without spin–orbit coupling, the gap in r²SCAN+rVV10 of a halide of Tl or Pb is typically about 10% too narrow.", "With spin–orbit coupling a gap in r²SCAN+rVV10 is usually too narrow, so it needn't be nearer the real one than the gap without."], "structure": {"cell": {"a": 9.435, "b": 13.388, "c": 4.746}, "sites": [["Tl", "4g", 0.2377, 0, 0], ["Tl", "4j", 0, 0.2441, 0.5], ["I", "2c", 0.5, 0, 0.5], ["Br", "2d", 0, 0, 0.5], ["Br", "4e", 0.25, 0.25, 0]], "relaxed_in": "r²SCAN+rVV10", "starting_structure": "a calculated one from the Alexandria database"}, "values": {"filled_shells": {"Tl 6s": {"electrons_per_atom": 2.0, "centre_eV": -4.1, "lower_mark_eV": -5.3, "upper_mark_eV": -0.8}, "Tl 6p": {"electrons_per_atom": 0.8, "centre_eV": null, "lower_mark_eV": null, "upper_mark_eV": -1.4}, "I 5p": {"electrons_per_atom": 5.2, "centre_eV": -1.76, "lower_mark_eV": -3.9, "upper_mark_eV": -0.7}, "Br 4p": {"electrons_per_atom": 5.4, "centre_eV": -2.14, "lower_mark_eV": -4.0, "upper_mark_eV": -1.0}}, "shares_within_0.3_eV_of_the_valence_band_top_percent": {"Br 4p": 38, "Tl 6s": 34, "I 5p": 24, "Tl 6p": 3, "the rest": 1}, "shares_within_0.3_eV_of_the_conduction_band_bottom_percent": {"Tl 6p": 83, "Br 4p": 2, "Tl 6s": 1, "the rest": 14}, "shares_of_the_highest_filled_state_percent": {"Tl 6s": 36, "Br 4p": 34, "I 5p": 29, "the rest": 1}, "shares_of_the_lowest_empty_state_percent": {"Tl 6p": 85, "the rest": 15}}, "ground_state": {"method": "r²SCAN+rVV10", "program": "our DFT code", "energy_above_hull_meV_per_atom": 36, "magnetic_order": "none"}, "notes_on_the_results": {"notes": ["Part of Tl 6p lies far down, among the s bands, which pull its lower mark down to −13.9 eV, and can pull its centre too, which comes out at −3.99 eV, so neither is given as a value."]}, "run_times": {"this_property": ["Our DFT code, r²SCAN+rVV10 single point with density of states (8 atoms, 96 k-points, 768-point k-mesh for the density of states): 18 s on 16 vCPUs (AMD EPYC)."]}}